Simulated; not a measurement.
{"series": "Binding of C₆H₅N₃, to give Cu(I) with n × benzotriazole, at a net charge of +1", "what_changes": "the number of ligands, n", "about": "These values are gathered from the members' own records, and the series may have further members that aren't given here. A pair of members is compared in the methods that have both. The methods disagree on it if two put it in opposite orders, each by more than any stated margin, and it's otherwise too close to tell if one is within that margin. Signs are counted likewise. A percentage is null where the mean size is within the margin. Agreement between methods doesn't show that they're right.", "quantities": [{"quantity": "log₁₀ K of binding, with 12 outer waters", "methods_and_checks": ["Single points in def2-TZVPD and SMD water, with any CCSD(T) in a local approximation (DLPNO) and near its basis limit, on B3LYP-D4's structures and vibrations of the lowest forms that a learned potential proposed, at 25 °C. Any CCSD(T) has ωB97M-V's outer waters. All methods share their arrangements, which scatter by about 6 kJ/mol a solute, so small differences between members may be chance. Against 553 binding constants that were measured, or follow from measured constants, ωB97M-V's values with 12 outer waters were 2.5 powers of ten off on average (50% of their mean size), with a mean error of +1.8. The other methods' average misses were: PBE0-D3(BJ) 3.3, r²SCAN-D4 2.9, CCSD(T) 2.5 (on 131). Between like-charged cases that differ only in the ion or the ligand, the 2741 changes were off by 67% of their measured mean size, and 92% of the 1754 of a power of ten or more had the right sign. Within one oxidation state, the 2708 changes were off by 67% of their measured mean size, and 92% of the 1736 of a power of ten or more had the right sign. The check of ωB97M-V, whose marks were 2 powers of ten, 50% and 85%, was missed."], "members": [{"member": "n = 1", "note": "[Cu(H₂O)₄]⁺ + C₆H₅N₃ ⇌ [Cu(C₆H₅N₃)(H₂O)₂]⁺ + 2 H₂O.", "ωB97M-V": 3.5, "PBE0-D3(BJ)": 5.4, "r²SCAN-D4": 5.9, "CCSD(T)": 6.2}, {"member": "n = 2", "note": "[Cu(C₆H₅N₃)(H₂O)₂]⁺ + C₆H₅N₃ ⇌ [Cu(C₆H₅N₃)₂(H₂O)₂]⁺.", "ωB97M-V": 3.1, "PBE0-D3(BJ)": 2.6, "r²SCAN-D4": 4.5}], "agreement": {"margin": 0.5, "all methods": {"on_each_member's_sign": {"agree": 2, "disagree": 0}, "on_each_pair's_order": {"agree": 0, "disagree": 0, "too_close_to_tell": 1}}, "PBE0-D3(BJ) against ωB97M-V": {"on_each_member's_sign": {"agree": 2, "disagree": 0}, "on_each_pair's_order": {"agree": 0, "disagree": 0, "too_close_to_tell": 1}, "mean_difference": 0.7, "mean_absolute_difference_as_percent_of_the_mean_size": 36.4, "mean_absolute_difference_in_changes_between_members_as_percent_of_their_mean_size": null}, "r²SCAN-D4 against ωB97M-V": {"on_each_member's_sign": {"agree": 2, "disagree": 0}, "on_each_pair's_order": {"agree": 0, "disagree": 0, "too_close_to_tell": 1}, "mean_difference": 1.9, "mean_absolute_difference_as_percent_of_the_mean_size": 57.6, "mean_absolute_difference_in_changes_between_members_as_percent_of_their_mean_size": null}}}, {"quantity": "log₁₀ K of binding, with no outer waters", "methods_and_checks": ["Single points in def2-TZVPD and SMD water, with any CCSD(T) in a local approximation (DLPNO) and near its basis limit, on B3LYP-D4's structures and vibrations of the lowest forms that a learned potential proposed, at 25 °C. Each species' form was chosen by ωB97M-V, allowing for outer waters, and so needn't be its lowest without them, or in another method. Against 553 binding constants that were measured, or follow from measured constants, ωB97M-V's values with no outer waters were 9.3 powers of ten off on average (185% of their mean size), with a mean error of +9.3. The other methods' average misses were: PBE0-D3(BJ) 10.0, r²SCAN-D4 10.1, LC-ωPBE-D3(BJ) 10.4, CCSD(T) 9.1 (on 188). Between like-charged cases that differ only in the ion or the ligand, the 2741 changes were off by 121% of their measured mean size, and 93% of the 1754 of a power of ten or more had the right sign. Within one oxidation state, the 2708 changes were off by 120% of their measured mean size, and 93% of the 1736 of a power of ten or more had the right sign. The check of ωB97M-V, whose marks were 2 powers of ten, 50% and 85%, was missed."], "members": [{"member": "n = 1", "note": "[Cu(H₂O)₄]⁺ + C₆H₅N₃ ⇌ [Cu(C₆H₅N₃)(H₂O)₂]⁺ + 2 H₂O.", "ωB97M-V": 4.9, "PBE0-D3(BJ)": 6.3, "r²SCAN-D4": 7.4, "LC-ωPBE-D3(BJ)": 7.1, "CCSD(T)": 7.6}, {"member": "n = 2", "note": "[Cu(C₆H₅N₃)(H₂O)₂]⁺ + C₆H₅N₃ ⇌ [Cu(C₆H₅N₃)₂(H₂O)]⁺ + H₂O.", "ωB97M-V": 1.7, "PBE0-D3(BJ)": 2.9, "r²SCAN-D4": 3.2, "LC-ωPBE-D3(BJ)": 3.1}], "agreement": {"margin": 0.5, "all methods": {"on_each_member's_sign": {"agree": 2, "disagree": 0}, "on_each_pair's_order": {"agree": 1, "disagree": 0}}, "PBE0-D3(BJ) against ωB97M-V": {"on_each_member's_sign": {"agree": 2, "disagree": 0}, "on_each_pair's_order": {"agree": 1, "disagree": 0}, "mean_difference": 1.3, "mean_absolute_difference_as_percent_of_the_mean_size": 39.4, "mean_absolute_difference_in_changes_between_members_as_percent_of_their_mean_size": 6.2}, "r²SCAN-D4 against ωB97M-V": {"on_each_member's_sign": {"agree": 2, "disagree": 0}, "on_each_pair's_order": {"agree": 1, "disagree": 0}, "mean_difference": 2.0, "mean_absolute_difference_as_percent_of_the_mean_size": 60.6, "mean_absolute_difference_in_changes_between_members_as_percent_of_their_mean_size": 31.2}, "LC-ωPBE-D3(BJ) against ωB97M-V": {"on_each_member's_sign": {"agree": 2, "disagree": 0}, "on_each_pair's_order": {"agree": 1, "disagree": 0}, "mean_difference": 1.8, "mean_absolute_difference_as_percent_of_the_mean_size": 54.5, "mean_absolute_difference_in_changes_between_members_as_percent_of_their_mean_size": 25.0}}}, {"quantity": "the product's shortest bond from the centre to that ligand, in Å", "methods_and_checks": ["B3LYP-D4 in C-PCM water, with no outer waters. Each species' form was chosen by ωB97M-V, allowing for outer waters, and so needn't be its lowest without them, or in another method."], "members": [{"member": "n = 1", "note": "In [Cu(C₆H₅N₃)(H₂O)₂]⁺.", "B3LYP-D4": 1.912}, {"member": "n = 2", "note": "In [Cu(C₆H₅N₃)₂(H₂O)]⁺.", "B3LYP-D4": 1.915}]}]}